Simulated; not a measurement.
{"material": "amorphous Zr₀.₈Y₀.₂O₁.₉ on 4H-SiC", "family": "amorphous insulators on GaN and silicon carbide", "design": {"channel": "4H-SiC", "host": "Zr", "guest": "Y", "share": 0.2, "nitrogen": 0}, "what": "one cell of amorphous Zr₀.₈Y₀.₂O₁.₉", "formula": "Y6Zr24O57", "method": "Quenched from the melt with the learned potential PET-MAD, which also gave the vibrations, and relaxed with its cell in r²SCAN (our DFT code). The gap with vibrations is from one snapshot, so its difference from the gap at rest is noisy. A gap is at Γ. It passes over one filled level for every 20 anions, and up to as many empty ones that are spread over fewer than ten atoms. The optical permittivity is from r²SCAN in VASP.", "check_against_measurements": {"summary": "Barriers for holes were compared with 18 photoemission values from three groups, mostly of simple oxides on GaN. A change of insulator within one group's values was 0.63 eV off, against 1.03 eV for predicting no change, but among the metal oxides alone it was hardly better than predicting no change. Barriers for electrons failed the same check (1.6 eV off, no better than no change), and oxynitrides, the interface's own dipole and the other properties are unchecked.", "properties": {"barrier for holes": {"bar": "missed, with an error in a change of 0.63 eV, where 0.5 was allowed and predicting no change gives 1.03", "least_change_taken_as_resolved": "0.65 eV"}}, "failed": {"barrier for electrons": "an error in a change of 1.63 eV, against a bar of 0.50 and 1.60 for predicting no change"}}, "known_limit": "Against 12 measured cases on GaN and SiC, ten of this method's conduction edges were within about 0.8 eV, as often high as low. MgO's was about 3 eV too low, and that of an oxide of Al and Ti 1.5 eV too high. So a change in the barrier for electrons between insulators was no better than predicting none.", "caveats": ["By our own rule, a cell is partly crystallised if its cations' strongest Bragg peak is over half a perfect crystal's. Glassy ones have 0.15 to 0.4 of it, and some lie between.", "The hybrid's gaps of these glasses can miss those of real films by about 2 eV either way. Silica's is 9.9 eV against a measured 8.9 (Afanas'ev and Stesmans, 2000), and MgO's barriers on GaN are 2.3 eV for holes and 0.1 for electrons, against a measured 1.2 and 2.8 (Supardan and colleagues, 2019)."], "quench_ps": 14.4, "partly_crystallised": false, "density_g_cm3": 5.441, "optical_permittivity_zz": 4.531, "gap_ev": {"r2scan": 4.178, "hse06": 5.247, "dielectric_dependent_pbe0": 5.737, "dielectric_dependent_pbe0_with_vibrations": 5.457}, "cations": {"Y": {"anions_around": 6.833, "median_bond_angstrom": 2.287}, "Zr": {"anions_around": 6.625, "median_bond_angstrom": 2.136}}, "largest_force_left_ev_angstrom": 0.039, "structure_from_learned_potential": {"lattice_angstrom": [[10.453, 0.0, 0.0], [0.0, 10.453, 0.0], [0.0, 0.0, 10.453]], "sites_fractional": [["Zr", 0.3005, 0.8473, 0.5138], ["O", 0.9206, 0.0815, 0.3473], ["Zr", 0.6928, 0.0398, 0.0302], ["Zr", 0.5699, 0.2865, 0.2236], ["O", 0.5032, 0.4159, 0.8819], ["Y", 0.3761, 0.0384, 0.2804], ["Zr", 0.7609, 0.1535, 0.4308], ["O", 0.0906, 0.2673, 0.0764], ["O", 0.0287, 0.7811, 0.209], ["Y", 0.4659, 0.5752, 0.3536], ["Zr", 0.9696, 0.1903, 0.9466], ["O", 0.5992, 0.8606, 0.0009], ["Zr", 0.2476, 0.6386, 0.8237], ["O", 0.7515, 0.2449, 0.2589], ["O", 0.3625, 0.2054, 0.705], ["O", 0.594, 0.2125, 0.0291], ["O", 0.6795, 0.6447, 0.1146], ["O", 0.2573, 0.5672, 0.0069], ["O", 0.4913, 0.8658, 0.3804], ["Zr", 0.5005, 0.2139, 0.8479], ["O", 0.0278, 0.6495, 0.7894], ["Y", 0.4286, 0.2526, 0.5197], ["O", 0.6922, 0.8323, 0.7209], ["O", 0.7103, 0.9887, 0.5335], ["O", 0.8333, 0.7112, 0.5272], ["Zr", 0.6091, 0.4844, 0.7268], ["Zr", 0.5308, 0.5772, 0.01], ["O", 0.1881, 0.8236, 0.9037], ["O", 0.0234, 0.5406, 0.5279], ["O", 0.2663, 0.4704, 0.7451], ["O", 0.4631, 0.8373, 0.6265], ["Zr", 0.1597, 0.4455, 0.4328], ["O", 0.6304, 0.0575, 0.8289], ["O", 0.83, 0.3333, 0.4833], ["Zr", 0.5278, 0.863, 0.8187], ["Zr", 0.0192, 0.7309, 0.5959], ["O", 0.8068, 0.4668, 0.6902], ["Zr", 0.5901, 0.8216, 0.2041], ["O", 0.1138, 0.123, 0.833], ["O", 0.0213, 0.3694, 0.8183], ["O", 0.3776, 0.2414, 0.2494], ["O", 0.3475, 0.4372, 0.47], ["O", 0.8795, 0.5244, 0.293], ["O", 0.694, 0.5685, 0.881], ["O", 0.4787, 0.4476, 0.1491], ["Zr", 0.6362, 0.8063, 0.5275], ["Y", 0.2703, 0.3706, 0.1127], ["O", 0.5763, 0.0196, 0.1884], ["Zr", 0.9913, 0.8295, 0.8979], ["O", 0.1882, 0.5096, 0.2543], ["O", 0.3976, 0.0012, 0.8479], ["O", 0.4454, 0.6936, 0.1629], ["O", 0.0993, 0.894, 0.5048], ["O", 0.3203, 0.226, 0.9484], ["O", 0.2867, 0.7162, 0.3788], ["O", 0.7929, 0.8747, 0.1895], ["Zr", 0.2113, 0.2917, 0.7773], ["O", 0.1481, 0.031, 0.2823], ["O", 0.2211, 0.7255, 0.6424], ["Y", 0.2306, 0.7153, 0.1675], ["O", 0.5845, 0.3013, 0.6727], ["O", 0.8404, 0.1969, 0.7929], ["O", 0.5672, 0.1676, 0.3977], ["Zr", 0.8857, 0.5171, 0.8816], ["O", 0.8727, 0.3891, 0.0178], ["O", 0.3122, 0.9282, 0.1148], ["O", 0.2978, 0.059, 0.4826], ["O", 0.9187, 0.675, 0.0018], ["Zr", 0.8534, 0.684, 0.1857], ["Zr", 0.981, 0.9723, 0.1996], ["O", 0.6685, 0.6978, 0.3511], ["O", 0.955, 0.878, 0.7148], ["Zr", 0.9293, 0.3039, 0.652], ["Zr", 0.7726, 0.5284, 0.459], ["Zr", 0.247, 0.0165, 0.9597], ["O", 0.5942, 0.597, 0.5671], ["Y", 0.9349, 0.3252, 0.215], ["O", 0.6154, 0.4316, 0.3687], ["O", 0.9164, 0.1184, 0.5806], ["O", 0.8657, 0.1199, 0.0963], ["O", 0.123, 0.2725, 0.5954], ["Zr", 0.0954, 0.0972, 0.4592], ["O", 0.446, 0.6816, 0.8541], ["O", 0.0549, 0.9864, 0.0219], ["O", 0.8414, 0.9594, 0.9098], ["Zr", 0.8021, 0.0062, 0.7181], ["O", 0.0906, 0.2832, 0.3585]]}, "structure_after_r2scan": {"lattice_angstrom": [[10.102, -0.047, -0.197], [-0.047, 9.848, 0.029], [-0.197, 0.029, 11.155]], "sites_fractional": [["Zr", 0.2848, 0.845, 0.5194], ["O", 0.9002, 0.0469, 0.3567], ["Zr", 0.7023, 0.0171, 0.0304], ["Zr", 0.571, 0.2719, 0.2055], ["O", 0.5385, 0.4238, 0.8892], ["Y", 0.3758, 0.039, 0.3047], ["Zr", 0.7515, 0.1568, 0.4275], ["O", 0.1143, 0.2281, 0.0692], ["O", 0.0329, 0.7695, 0.2339], ["Y", 0.4443, 0.5919, 0.3712], ["Zr", 0.9619, 0.1918, 0.9386], ["O", 0.5833, 0.8325, 0.0008], ["Zr", 0.2594, 0.6203, 0.8041], ["O", 0.7593, 0.2573, 0.2657], ["O", 0.3739, 0.1688, 0.7135], ["O", 0.6197, 0.2018, 0.0284], ["O", 0.6812, 0.6289, 0.1326], ["O", 0.2941, 0.5696, 0.9848], ["O", 0.4504, 0.8433, 0.4029], ["Zr", 0.5112, 0.2227, 0.8528], ["O", 0.0373, 0.6564, 0.7873], ["Y", 0.4246, 0.2613, 0.5424], ["O", 0.679, 0.8305, 0.7226], ["O", 0.6778, 0.0099, 0.5465], ["O", 0.8147, 0.717, 0.5335], ["Zr", 0.6132, 0.5174, 0.7364], ["Zr", 0.537, 0.5856, 0.0049], ["O", 0.23, 0.8131, 0.9004], ["O", 0.0071, 0.524, 0.5377], ["O", 0.2942, 0.4451, 0.7264], ["O", 0.4421, 0.8666, 0.6401], ["Zr", 0.1358, 0.4888, 0.3956], ["O", 0.6362, 0.0515, 0.8326], ["O", 0.7839, 0.3457, 0.5045], ["Zr", 0.5068, 0.8772, 0.8176], ["Zr", 0.0031, 0.7285, 0.6044], ["O", 0.8137, 0.4859, 0.7123], ["Zr", 0.5844, 0.8096, 0.202], ["O", 0.1174, 0.0894, 0.8624], ["O", 0.0387, 0.3684, 0.8197], ["O", 0.3721, 0.1927, 0.1653], ["O", 0.3172, 0.4101, 0.4262], ["O", 0.89, 0.5257, 0.2945], ["O", 0.7165, 0.5964, 0.8949], ["O", 0.49, 0.4294, 0.1202], ["Zr", 0.6179, 0.8108, 0.5397], ["Y", 0.2754, 0.3835, 0.0938], ["O", 0.5978, 0.0159, 0.2014], ["Zr", 0.0369, 0.8584, 0.8846], ["O", 0.1397, 0.4956, 0.2107], ["O", 0.414, 0.0263, 0.9116], ["O", 0.4289, 0.6761, 0.1808], ["O", 0.0832, 0.8904, 0.509], ["O", 0.3253, 0.2615, 0.932], ["O", 0.2397, 0.6733, 0.4116], ["O", 0.7995, 0.8617, 0.1546], ["Zr", 0.2139, 0.2623, 0.7711], ["O", 0.1465, 0.0486, 0.2911], ["O", 0.2152, 0.7218, 0.6474], ["Y", 0.2187, 0.7343, 0.1135], ["O", 0.5753, 0.3236, 0.6856], ["O", 0.8451, 0.2104, 0.7779], ["O", 0.5391, 0.1821, 0.3859], ["Zr", 0.9027, 0.5286, 0.8794], ["O", 0.8983, 0.3942, 0.0163], ["O", 0.3383, 0.9201, 0.1419], ["O", 0.2891, 0.0654, 0.4884], ["O", 0.9757, 0.6862, 0.0006], ["Zr", 0.8771, 0.6668, 0.1558], ["Zr", 0.9845, 0.9666, 0.2086], ["O", 0.6555, 0.7197, 0.3582], ["O", 0.9555, 0.8915, 0.714], ["Zr", 0.9297, 0.3285, 0.6392], ["Zr", 0.7592, 0.5375, 0.4284], ["Zr", 0.2676, 0.0653, 0.0232], ["O", 0.5667, 0.6003, 0.5634], ["Y", 0.9536, 0.3167, 0.2006], ["O", 0.6015, 0.4488, 0.3468], ["O", 0.8998, 0.1296, 0.5708], ["O", 0.8802, 0.1193, 0.1002], ["O", 0.1186, 0.2451, 0.6079], ["Zr", 0.0804, 0.1033, 0.4627], ["O", 0.4657, 0.6665, 0.8206], ["O", 0.0945, 0.9378, 0.0549], ["O", 0.8673, 0.9886, 0.9087], ["Zr", 0.7959, 0.016, 0.7141], ["O", 0.0503, 0.2944, 0.3809]]}, "run_times": ["r²SCAN and HSE06 on the channel's crystal in our DFT code (8 atoms): 8 s on 16 vCPUs (Intel Xeon).", "melt, quench and vibrations of the glass with PET-MAD, 6 runs (87 atoms): 726 to 2,023 s each on 4 vCPUs (AMD EPYC, Intel Xeon).", "r²SCAN relaxation of the glass in our DFT code, 6 runs (87 atoms): 100 to 357 s each on 16 vCPUs (AMD EPYC, Intel Xeon).", "levels of the glass in our DFT code, once with HSE06 and twice with dielectric-dependent PBE0, 6 runs (87 atoms): 132 to 382 s each on 16 vCPUs (AMD EPYC).", "melt and quench of the insulator on the channel with PET-MAD, 10 runs (267 atoms): 751 to 1,616 s each on 16 vCPUs (AMD EPYC, Intel Xeon).", "r²SCAN relaxation of the stack in our DFT code, 10 runs (363 atoms): 174 to 287 s each on 16 vCPUs (AMD EPYC, Intel Xeon)."]}